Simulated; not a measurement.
{"formula": "Y6CrBi2", "space_group": "P-62m", "property": "electric field gradients and quadrupole couplings", "method": {"name": "r²SCAN+rVV10", "program": "dft", "known_error": "In our tests on 74 crystals, none a known magnet or with a U, 83 quadrupole couplings lay typically 10% from the measured ones, but small ones can be far off, and in four salts with nearly degenerate d orbitals Fe's Mössbauer splittings were mostly 1.6 to 3 times too large."}, "notes": ["The gradients are for atoms at rest. Vzz is the tensor's principal value of largest size. A coupling is the size of eQVzz/h, for the isotope's tabulated quadrupole moment Q (Stone, IAEA, INDC(NDS)-0833, 2021, and for Bi arXiv:2503.19488). A site's number counts its element's sites in the structure's order. The gradients are calculated with harder PAW data than usual, which can change the gradients at elements other than Bi by about a tenth.", "Spin–orbit coupling is left out, which can move the gradients at and beside Bi. In our tests it moved some heavy elements' by next to nothing, and Bi's in Bi₂Se₃ by over half.", "The gradients are those of the magnetic state, whose order, uneven filling of the orbitals or slight distortion can give a site a gradient or an asymmetry that the structure's symmetry forbids. Where it makes a site's atoms differ, the largest is given. An NQR line leaves out the hyperfine field of that order, which would split it.", "The remaining notes are on the crystal's structure and ground state.", "r²SCAN+rVV10 can give a metal moments that are too large, or that the real one lacks, and can choose the wrong order."], "caution": "Some of these results are doubtful; see the notes after them.", "values": {"sites": {"Y1": {"Vzz_1e21_V_per_m2": -4.79, "asymmetry": 0.23}, "Y2": {"Vzz_1e21_V_per_m2": 1.57, "asymmetry": 0.2}, "Cr": {"Vzz_1e21_V_per_m2": 2.98, "asymmetry": 0.0, "isotope": "53Cr", "quadrupole_coupling_size_MHz": 10.8, "highest_NQR_line_MHz": 5.41}, "Bi": {"Vzz_1e21_V_per_m2": 0.04, "asymmetry": 0.0, "Vzz_axis": "along c", "isotope": "209Bi", "quadrupole_coupling_size_MHz": 0.41, "highest_NQR_line_MHz": 0.068}}}, "structure": {"cell": {"a": 8.327, "c": 4.345}, "sites": [["Y", "3f", 0.4042, 0, 0], ["Y", "3g", 0.7591, 0, 0.5], ["Cr", "1a", 0, 0, 0], ["Bi", "2d", "1/3", "2/3", 0.5]], "relaxed_in": "r²SCAN+rVV10", "starting_structure": "a calculated one from the Alexandria database"}, "ground_state": {"method": "r²SCAN+rVV10", "program": "dft", "energy_above_hull_meV_per_atom": 0, "magnetic_order": "ferrimagnetic"}, "notes_on_the_results": {"notes": ["At Bi, a coarser mesh of k-points changes the gradient by 18%.", "By Löwdin's projections, Bi's p orbital along the axis of Vzz holds 1.32 electrons, and the two across it 1.32 each on average. These counts move charge from anions to cations, so they compare only between sites with like neighbours, and to about 0.03 electron. In our tests an imbalance of under 0.2 electron followed the gradient poorly.", "At Y1, Y2 and Cr, a coarser mesh of k-points may change the gradient by up to a quarter, or by 0.04 × 10²¹ V/m² where it is small."]}, "run_times": {"this_property": ["r²SCAN+rVV10 single point with electric field gradients, 2 runs (9 atoms, spin-polarised, 800 eV cutoff): 4.1 min (960 k-points) and 5.4 min (1,900 k-points) on 16 vCPUs (Intel Xeon).", "r²SCAN+rVV10 single point (9 atoms, 432 k-points, spin-polarised): 80 s on 16 vCPUs (Intel Xeon).", "Together these used 2.9 vCPU-hours."]}}